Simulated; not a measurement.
{"material": "C49-TiSi₂ on ZnSe(110)", "family": "semiconductors under one contact", "design": {"semiconductor": "ZnSe", "face": "(110)", "contact": "C49-TiSi2"}, "name": "C49-TiSi₂ on ZnSe(110)", "semiconductor": "ZnSe", "semiconductor_face": "(110)", "contact": "C49-TiSi2", "contact_structure": "C49", "contact_space_group": "Cmcm", "spin": "none, so any magnetic order is left out", "terminating_element": null, "segregated_element": null, "method": "Periodic cells of alternating semiconductor and contact, each with two interfaces and its own orientation of the contact, which takes the strain. The learned potential PET-MAD chose each cell's endings and arrangement. Our DFT code then relaxed all but the semiconductor's middle in r²SCAN (PAW, 480 eV). A barrier joins r²SCAN's Fermi level to the bulk's HSE06 band edges through the electrostatic potential in that middle, with spin–orbit coupling in the valence edge. It and the interface energy are means of the cell's two interfaces. The interface energy is against the bulk semiconductor and the strained contact, whose strain energy is the learned potential's, at the chemical potentials given, which are in the middle of any range that is left free, and against the pure element for any added atoms. That with no reservoir has each cell at the potentials that favour it least, of those that the two crystals allow. A relaxation has settled once its forces are under 0.12 eV/Å and the next step promises under 0.03 eV, or once they are under 0.35 eV/Å and two steps have gained under 0.03 eV.", "check_against_measurements": {"summary": "The calculated electron barriers were compared with 84 published values, for cleanly laid metals and a few silicides on 16 semiconductors, and their difference between two semiconductors under one contact was 0.42 eV off (root mean square), or 0.38 eV without two partly finished cases. Diamond, SiC, GaN and ZnO were then set aside, as their barriers had been 0.6 to 1.2 eV off in separate checks of changing the contact, and on the other eleven it was 0.30 eV off, against 0.58 eV for predicting none, with barriers that were 0.16 eV too low on average, and nearly 0.4 eV on ZnS, ZnTe and CdTe. The difference between two contacts on one III–V crystal was worse than predicting none, and so was that between two nitrides or other such compounds on Si or Ge. On Ge, counting a later comparison, six of the seven contacts that were calculated under 0.35 eV measure 0.49 to 0.60. The ordered alloys, InAs, GaSb, AlSb, AlP, BP, BAs, BeTe, CdSe, the polar faces of CdS, compound contacts on any of these but Si and Ge, hole barriers, interface energies and the effect of changing the face are unchecked.", "properties": {"electron barrier": {"bar": "missed, with an error in a change of 0.42 eV, against a bar of 0.40 and 1.50 for predicting no change, once two partly finished cases are counted", "least_change_taken_as_resolved": "0.45 eV"}}, "failed": {"a barrier's change between two contacts on one III–V crystal": "an error in a change of 0.22 eV, against a bar of 0.40 and 0.17 for predicting no change", "a barrier's change between two nitrides or other such compounds on Si or Ge": "an error in a change of 0.36 eV, against a bar of 0.40 and 0.26 for predicting no change"}}, "notes": ["with one cell, the barrier is that of the arrangement found, and another search could give a different one", "every interface is clean and at 0 K; the search lets the outer 3 to 4 Å of each crystal mix, which for a reactive metal can take up most or all of the contact, as that may be only 11 Å thick", "the search is short and can miss the lowest arrangement, and the barriers have no image lowering or band bending", "the k-mesh is shifted to leave out the zone's centre, so states at a band's very edge aren't sampled; a negative barrier means that the Fermi level lies in the band, and its size is rough", "VASP supplied the band edges' small steps from the k-mesh to the true extrema, and the spin–orbit shift"], "caution": "Some of these results are doubtful; see the notes after them.", "electron_barrier_eV": 0.75, "hole_barrier_eV": 1.54, "hse06_band_gap_eV": 2.29, "interface_energy_J_per_m2": 0.61, "interface_energy_with_no_reservoir_J_per_m2": 2.02, "values_are": "means over the cells", "cells_without_a_result": 0, "barrier_standard_error_eV": 0.41, "barrier_standard_error_is": "from the difference between a cell's two interfaces", "chemical_potentials_against_the_elements_eV": {"Zn": -0.85, "Se": -0.85, "Ti": -0.83, "Si": -0.41}, "cells": [{"contact_face": "(001)", "contact_strains_percent": [2.1, -6.6], "area_angstrom2": 45.4, "formula": "Se27Si27Ti18Zn22", "electron_barrier_eV": 0.75, "hole_barrier_eV": 1.54, "interface_energy_J_per_m2": 0.61, "rough_electron_barriers_at_the_semiconductors_upper_and_lower_faces_from_the_field_in_its_middle_eV": [1.16, 0.33], "k_mesh": [4, 4, 1], "largest_force_eV_per_angstrom": 0.053, "relaxation_settled": true, "thickest_mixed_layer_angstrom": 0.4, "contact_atoms": 45, "contact_atoms_over_3.6_angstrom_from_the_semiconductors": 28, "structure_from_the_learned_potential": {"lattice_angstrom": [[4.007, 5.667, 0.0], [-4.007, 5.667, 0.0], [-0.301, 4.062, 39.165]], "species": ["Si", "Ti", "Si", "Ti", "Si", "Si", "Ti", "Si", "Ti", "Ti", "Se", "Se", "Se", "Se", "Zn", "Zn", "Zn", "Zn", "Se", "Se", "Se", "Se", "Zn", "Zn", "Se", "Se", "Zn", "Zn", "Se", "Se", "Zn", "Zn", "Se", "Se", "Zn", "Zn", "Se", "Se", "Zn", "Zn", "Se", "Se", "Zn", "Zn", "Se", "Se", "Zn", "Zn", "Se", "Se", "Zn", "Zn", "Zn", "Zn", "Se", "Se", "Se", "Se", "Ti", "Se", "Si", "Si", "Ti", "Ti", "Si", "Si", "Si", "Ti", "Ti", "Si", "Ti", "Ti", "Si", "Si", "Si", "Si", "Ti", "Ti", "Si", "Si", "Si", "Si", "Ti", "Ti", "Si", "Si", "Si", "Si", "Ti", "Ti", "Si", "Si", "Si", "Si"], "cartesian_positions_angstrom": [[0.703, 1.281, -14.876], [2.074, 6.774, -14.886], [2.593, 3.982, -14.797], [0.058, 3.948, -14.714], [1.43, 9.325, -14.692], [-0.491, 6.909, -14.514], [-2.031, 5.498, -13.022], [-0.384, 0.89, -12.912], [-2.276, 8.222, -12.669], [2.09, 8.432, -12.368], [0.029, 4.339, -12.012], [-0.07, 9.766, -11.82], [-2.034, 7.1, -10.206], [2.036, 7.155, -10.037], [0.027, 5.802, -9.926], [-0.018, 11.322, -9.867], [-2.017, 8.474, -8.038], [2.014, 8.511, -7.985], [0.007, 4.259, -8.049], [-0.008, 9.873, -7.958], [-2.004, 7.084, -6.011], [2.004, 7.084, -6.011], [0.0, 0.0, -6.011], [0.0, 5.667, -6.011], [0.0, 9.918, -4.007], [0.0, 4.25, -4.007], [-2.004, 8.501, -4.007], [-2.004, 2.834, -4.007], [-2.004, 7.084, -2.004], [2.004, 7.084, -2.004], [0.0, 0.0, -2.004], [0.0, 5.667, -2.004], [0.0, 9.918, 0.0], [0.0, 4.25, 0.0], [-2.004, 8.501, 0.0], [-2.004, 2.834, 0.0], [-2.004, 7.084, 2.004], [2.004, 7.084, 2.004], [0.0, 0.0, 2.004], [0.0, 5.667, 2.004], [0.0, 9.918, 4.007], [0.0, 4.25, 4.007], [2.004, 2.834, 4.007], [-2.004, 2.834, 4.007], [-2.004, 7.084, 6.011], [2.004, 7.084, 6.011], [0.0, 0.0, 6.011], [0.0, 5.667, 6.011], [-0.009, 4.239, 7.989], [0.005, 9.879, 7.992], [-2.019, 8.476, 8.019], [2.015, 8.454, 8.098], [-3.941, 5.795, 9.801], [-0.114, 5.816, 9.813], [-2.036, 7.226, 10.058], [2.002, 7.047, 10.23], [-0.592, 4.34, 11.821], [0.08, 9.788, 11.912], [2.299, 7.787, 12.9], [0.989, 1.999, 13.288], [2.849, 5.27, 13.56], [0.44, 5.56, 13.551], [-2.222, 5.225, 13.639], [-0.411, 8.037, 13.761], [-0.832, 3.845, 15.288], [0.314, 9.811, 15.362], [1.286, 6.942, 15.38], [-0.232, 1.182, 15.428], [1.705, 3.971, 15.439], [-1.59, 6.829, 15.536], [-0.213, 7.999, 17.251], [-2.232, 5.116, 17.228], [3.171, 5.096, 17.2], [1.157, 2.264, 17.218], [2.316, 8.166, 17.201], [0.286, 5.31, 17.126], [-0.268, 1.208, 19.004], [1.737, 4.046, 18.985], [0.35, 9.75, 19.011], [-1.663, 6.895, 19.009], [1.227, 6.716, 18.974], [-0.759, 3.923, 18.999], [-0.223, 7.98, 20.753], [-2.228, 5.131, 20.816], [3.156, 5.089, 20.795], [1.179, 2.286, 20.786], [2.284, 8.155, 20.765], [0.291, 5.294, 20.795], [-0.268, 1.201, 22.51], [1.75, 4.01, 22.605], [0.271, 9.776, 22.641], [-1.631, 6.94, 22.591], [1.234, 6.8, 22.561], [-0.763, 3.861, 22.597]]}, "structure_relaxed_in_r2scan": {"lattice_angstrom": [[4.007, 5.667, 0.0], [-4.007, 5.667, 0.0], [-0.298, 4.086, 39.242]], "species": ["Si", "Ti", "Si", "Ti", "Si", "Si", "Ti", "Si", "Ti", "Ti", "Se", "Se", "Se", "Se", "Zn", "Zn", "Zn", "Zn", "Se", "Se", "Se", "Se", "Zn", "Zn", "Se", "Se", "Zn", "Zn", "Se", "Se", "Zn", "Zn", "Se", "Se", "Zn", "Zn", "Se", "Se", "Zn", "Zn", "Se", "Se", "Zn", "Zn", "Se", "Se", "Zn", "Zn", "Se", "Se", "Zn", "Zn", "Zn", "Zn", "Se", "Se", "Se", "Se", "Ti", "Se", "Si", "Si", "Ti", "Ti", "Si", "Si", "Si", "Ti", "Ti", "Si", "Ti", "Ti", "Si", "Si", "Si", "Si", "Ti", "Ti", "Si", "Si", "Si", "Si", "Ti", "Ti", "Si", "Si", "Si", "Si", "Ti", "Ti", "Si", "Si", "Si", "Si"], "cartesian_positions_angstrom": [[0.695, 1.25, -14.914], [2.084, 6.746, -14.915], [2.639, 3.947, -14.831], [0.066, 3.911, -14.752], [1.406, 9.283, -14.728], [-0.511, 6.832, -14.652], [-2.028, 5.463, -13.146], [-0.352, 0.877, -12.905], [-2.296, 8.264, -12.683], [2.109, 8.407, -12.382], [0.002, 4.323, -12.01], [-0.032, 9.798, -11.773], [-2.028, 7.122, -10.176], [2.031, 7.141, -10.031], [0.013, 5.802, -9.933], [-0.001, 11.341, -9.839], [-2.021, 8.47, -8.058], [2.011, 8.501, -8.003], [0.002, 4.262, -8.036], [-0.009, 9.874, -7.936], [-2.004, 7.084, -6.011], [2.004, 7.084, -6.011], [0.0, 0.0, -6.011], [0.0, 5.667, -6.011], [0.0, 9.918, -4.007], [0.0, 4.25, -4.007], [-2.004, 8.501, -4.007], [-2.004, 2.834, -4.007], [-2.004, 7.084, -2.004], [2.004, 7.084, -2.004], [0.0, 0.0, -2.004], [0.0, 5.667, -2.004], [0.0, 9.918, 0.0], [0.0, 4.25, 0.0], [-2.004, 8.501, 0.0], [-2.004, 2.834, 0.0], [-2.004, 7.084, 2.004], [2.004, 7.084, 2.004], [0.0, 0.0, 2.004], [0.0, 5.667, 2.004], [0.0, 9.918, 4.007], [0.0, 4.25, 4.007], [2.004, 2.834, 4.007], [-2.004, 2.834, 4.007], [-2.004, 7.084, 6.011], [2.004, 7.084, 6.011], [0.0, 0.0, 6.011], [0.0, 5.667, 6.011], [-0.013, 4.244, 7.972], [0.011, 9.878, 7.978], [-2.02, 8.492, 8.019], [2.018, 8.451, 8.117], [-3.955, 5.814, 9.782], [-0.101, 5.841, 9.802], [-2.04, 7.231, 10.04], [2.009, 7.067, 10.21], [-0.532, 4.308, 11.765], [0.065, 9.804, 11.919], [2.405, 7.838, 12.945], [1.04, 2.016, 13.364], [2.85, 5.292, 13.554], [0.422, 5.481, 13.561], [-2.173, 5.22, 13.645], [-0.357, 7.997, 13.715], [-0.831, 3.859, 15.267], [0.311, 9.818, 15.331], [1.285, 6.878, 15.384], [-0.251, 1.178, 15.436], [1.712, 3.971, 15.42], [-1.608, 6.85, 15.501], [-0.225, 8.015, 17.235], [-2.245, 5.137, 17.228], [3.17, 5.077, 17.197], [1.159, 2.24, 17.221], [2.31, 8.146, 17.193], [0.277, 5.3, 17.128], [-0.27, 1.19, 19.009], [1.736, 4.027, 18.985], [0.34, 9.76, 19.017], [-1.657, 6.913, 19.019], [1.215, 6.731, 18.99], [-0.775, 3.923, 18.994], [-0.229, 8.0, 20.798], [-2.237, 5.146, 20.828], [3.156, 5.072, 20.814], [1.172, 2.267, 20.805], [2.286, 8.15, 20.786], [0.287, 5.286, 20.81], [-0.266, 1.194, 22.536], [1.756, 3.984, 22.629], [0.298, 9.769, 22.672], [-1.656, 6.947, 22.626], [1.226, 6.802, 22.608], [-0.779, 3.879, 22.636]]}}], "notes_on_the_results": {"notes": ["in cell 1 the two interfaces together are rich in the semiconductor's anions, as the search could choose among a face's endings and add atoms; a real contact with fewer to draw on could have another barrier", "the search could add or remove atoms at the chemical potentials given, as if from a reservoir, and the interface energy includes what that gained; had the two crystals been their only source, with pure elements left over, the same cells would give 2.02 J/m², or less if those elements reacted in turn", "the calculated gap is 0.2 to 0.4 eV narrower than the measured one"]}, "run_times": ["structure search with the learned potential PET-MAD (94 atoms): 690 s on 16 vCPUs (AMD EPYC).", "r²SCAN relaxation in our DFT code (94 atoms): 98 s on 16 vCPUs (AMD EPYC).", "r²SCAN single point in our DFT code (94 atoms): 332 s on 16 vCPUs (Intel Xeon)."]}